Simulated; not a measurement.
{"series": "cyclo[CH(O)CHCHCHCH]*, on the clean faces of conductors", "what_changes": "the face", "about": "These values are gathered from the members' own records, and the series may have further members that aren't given here. A pair of members is compared in the methods that have both. The methods disagree on it if two put it in opposite orders, each by more than any stated margin, and it's otherwise too close to tell if one is within that margin. Signs are counted likewise. A percentage is null where the mean size is within the margin. Agreement between methods doesn't show that they're right.", "quantities": [{"quantity": "the energy of H2O(g) + 5 CH4(g) → cyclo[CH(O)CHCHCHCH]* + 8.5 H2(g), in eV", "methods_and_checks": ["Plane-wave PAW DFT. rev-vdW-DF2 made the structures and vibrations, from starts that learned potentials proposed, and r²SCAN+rVV10, optB88-vdW and RPBE are single points on those structures. optB88-vdW is close kin to rev-vdW-DF2, so their agreement shows little, and RPBE has no dispersion, so it binds large fragments too weakly. A star marks what is adsorbed. Each fragment is alone in its cell on a clean face, where a film that grows is crowded and rough. Energies are electronic, with no zero-point energy unless they say so. Against 9 binding energies of H, O and small molecules on Ru, Rh and Ir, derived from measurements, the mean absolute error was 0.33 eV (29% of the mean size) in rev-vdW-DF2, 0.49 (43%) in r²SCAN+rVV10, 0.33 (29%) in optB88-vdW and 0.29 (25%) in RPBE. In rev-vdW-DF2, all of them were too strong. RPBE's error is mostly that of NH₃ and two alkanes, which it binds too weakly or not at all. In rev-vdW-DF2, 7 differences between them of over 0.2 eV (0.61 on average) were 25% off, and 100% had the right sign. So rev-vdW-DF2 missed our pass mark (0.2 eV and 25%, with differences under 50% off and 85% right in sign). Trends between faces are barely tested. No measured case had a halogen, a precursor or a large ligand, or was on Mo or a compound."], "members": [{"member": "Co(0001)", "rev-vdW-DF2": 5.05, "r²SCAN+rVV10": 5.37, "optB88-vdW": 5.13, "RPBE": 7.5}, {"member": "Cu(111)", "rev-vdW-DF2": 6.5, "r²SCAN+rVV10": 6.85, "optB88-vdW": 6.44, "RPBE": 8.66}, {"member": "Ir(100)", "rev-vdW-DF2": 3.95, "r²SCAN+rVV10": 4.32, "optB88-vdW": 4.02, "RPBE": 6.28}, {"member": "Ir(111)", "rev-vdW-DF2": 4.54, "r²SCAN+rVV10": 4.98, "optB88-vdW": 4.6, "RPBE": 6.85}, {"member": "Ir(211)", "rev-vdW-DF2": 3.83, "r²SCAN+rVV10": 4.24, "optB88-vdW": 3.89, "RPBE": 5.9}, {"member": "Mo(110)", "rev-vdW-DF2": 3.32, "r²SCAN+rVV10": 3.85, "optB88-vdW": 3.36, "RPBE": 5.57}, {"member": "Mo(111)", "rev-vdW-DF2": 3.68, "r²SCAN+rVV10": 4.23, "optB88-vdW": 3.67, "RPBE": 5.73}, {"member": "Mo(321)", "rev-vdW-DF2": 3.15, "r²SCAN+rVV10": 3.61, "optB88-vdW": 3.21, "RPBE": 5.29}, {"member": "Ni(111)", "rev-vdW-DF2": 5.19, "r²SCAN+rVV10": 5.68, "optB88-vdW": 5.19, "RPBE": 7.54}, {"member": "Rh(100)", "rev-vdW-DF2": 4.19, "r²SCAN+rVV10": 4.57, "optB88-vdW": 4.2, "RPBE": 6.51}, {"member": "Rh(111)", "rev-vdW-DF2": 4.8, "r²SCAN+rVV10": 5.28, "optB88-vdW": 4.82, "RPBE": 7.11}, {"member": "Rh(211)", "rev-vdW-DF2": 4.48, "r²SCAN+rVV10": 4.97, "optB88-vdW": 4.47, "RPBE": 6.55}, {"member": "Ru(0001)", "rev-vdW-DF2": 4.41, "r²SCAN+rVV10": 4.92, "optB88-vdW": 4.48, "RPBE": 6.7}, {"member": "Ru(10-11)", "rev-vdW-DF2": 3.81, "r²SCAN+rVV10": 4.29, "optB88-vdW": 3.87, "RPBE": 6.23}, {"member": "Ru(10-15)", "rev-vdW-DF2": 4.0, "r²SCAN+rVV10": 4.52, "optB88-vdW": 3.99, "RPBE": 6.08}, {"member": "W(110)", "rev-vdW-DF2": 3.15, "r²SCAN+rVV10": 3.55, "optB88-vdW": 3.26, "RPBE": 5.41}], "agreement": {"margin": 0.05, "all methods but RPBE": {"on_each_member's_sign": {"agree": 16, "disagree": 0}, "on_each_pair's_order": {"agree": 112, "disagree": 0, "too_close_to_tell": 8}}, "all methods": {"on_each_member's_sign": {"agree": 16, "disagree": 0}, "on_each_pair's_order": {"agree": 109, "disagree": 4, "too_close_to_tell": 7}}, "r²SCAN+rVV10 against rev-vdW-DF2": {"on_each_member's_sign": {"agree": 16, "disagree": 0}, "on_each_pair's_order": {"agree": 112, "disagree": 0, "too_close_to_tell": 8}, "mean_difference": 0.449, "mean_absolute_difference_as_percent_of_the_mean_size": 10.6, "mean_absolute_difference_in_changes_between_members_as_percent_of_their_mean_size": 8.4}, "optB88-vdW against rev-vdW-DF2": {"on_each_member's_sign": {"agree": 16, "disagree": 0}, "on_each_pair's_order": {"agree": 116, "disagree": 0, "too_close_to_tell": 4}, "mean_difference": 0.0344, "mean_absolute_difference_as_percent_of_the_mean_size": 1.1, "mean_absolute_difference_in_changes_between_members_as_percent_of_their_mean_size": 5.3}, "RPBE against rev-vdW-DF2": {"on_each_member's_sign": {"agree": 16, "disagree": 0}, "on_each_pair's_order": {"agree": 112, "disagree": 2, "too_close_to_tell": 6}, "mean_difference": 2.24, "mean_absolute_difference_as_percent_of_the_mean_size": 52.7, "mean_absolute_difference_in_changes_between_members_as_percent_of_their_mean_size": 15.6}}}]}